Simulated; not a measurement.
{"film": "amorphous In–Ga–Zn oxide (In:Ga:Zn = 1:3:6)", "defect": "an oxygen vacancy", "method": "Plane-wave PAW DFT in VASP 6.6.1, with the potentials In_d, Ga_d_GW, Zn, O and H, at 450 eV, in a periodic amorphous cell of about 72 metal atoms, made self-consistent at the one k-point (¼, ¼, ¼). Each run begins with a rough one in PBEsol, which in a charged cell gives a BRMIX warning, as it starts from neutral atoms. Every run is a single point at a structure that r²SCAN relaxed in our DFT code, in a cell that a learned potential had quenched. A defect's structure is a minimum from a search about one site. It needn't be the lowest there, nor its charge the stable one. The cell has one defect for about 100 O, and a uniform background cancels any charge. Its O are matched to the perfect film's by the least movement, which also names any vacant site, and a distance from the defect is from the nearest of that site and its H. r²SCAN and LAK are meta-GGAs, and HSE06 is a screened hybrid. A shift is a core electron's binding energy, as XPS sees it, less its element's mean in the perfect cell. An initial-state shift has no hole, and is that of the depth of r²SCAN's 1s level, for the metals too. A shift with the hole comes from the cost in total energy of taking an electron from one atom's O 1s, In 3d, Ga 2p or Zn 2p shell and out of the cell, while the valence electrons relax, without spin, and the atoms and the other core electrons are held. That cost less the 1s level's depth is set against its mean over eight O, or two atoms of that metal, drawn at random from the perfect cell, and the difference is added to the initial-state shift. A defect's cell is aligned with the perfect one on the levels of the half of the atoms that lie furthest from the defect. The atoms described are any hydroxyl's O, the nearest metal to any H on metal and, where electrons are trapped, the nearby metal or pair of metals whose spheres gain most s electrons in r²SCAN. Beside an H, those must also match the metals that hold the electrons in our DFT code. If that leaves no O or no metal, the most changed one is added, which is that within 4 Å whose 1s level the defect moves most, up or down. In, Ga and Zn count as bonded to O within 2.65, 2.35 and 2.5 Å, and to H within 2.45, 2.2 and 2.25, and H to O within 1.3.", "film's_making": "The film is modelled by 8 cubic, periodic and stoichiometric cells of 154 atoms, with no surface and no hydrogen of their own. A learned potential cooled each from a melt, at 10 K/ps from 1,900 to 700 K, at no pressure. r²SCAN relaxed the cells to zero pressure, though a cube keeps a shear stress of about 1 GPa, and aged them: it put a vacancy (neutral, and +2) or a proton at each O, or a hydride beside each metal atom, relaxed, undid that and relaxed again, and kept any form that was over 0.04 eV lower with no O–O or metal–metal bond. A wider search can still find lower ones. A sputtered or ALD film isn't made so, and its structure may differ.", "known_errors": "An initial-state shift can have the wrong sign beside a defect: in our first 450 or so defects, r²SCAN's hole added 0.4 to 1.0 eV at a hydroxyl, and took 0.3 to 1.0 eV from a metal with trapped electrons, 0.2 ± 0.1 from a hydride's metal and 0.1 ± 0.2 from an O beside a vacancy. Beside a charged defect that was alone, with no free carriers, the shifts would be roughly 0.2 eV higher for each positive charge and lower for each negative one, which can be 100% of them, and that isn't added. The few drawn atoms leave the zero of the shifts with a hole unsure by about 0.04 eV, or 8% of a shift of 0.5 eV. In five defects' cells, a cutoff of 600 eV or four k-points moved r²SCAN's shifts by at most 0.01 eV, or 2% of their mean size. Between gases, such shifts were within about 5% of those of PySCF with all electrons, though each metal had only two or three gases. No larger cell was tried, and no second code has repeated a film.", "lab_check": "Against hydroxyls' measured O 1s shifts in eight crystalline hydroxides and oxyhydroxides, r²SCAN's were 14% (0.16 eV) off on average, mostly too small, which passes our bar of 25%. LAK's and HSE06's were 12% off. In amorphous InGaZnO₄, ZnGa₂O₄ and ZnAl₂O₄, seven separations of O 1s from a metal's line, less the same in that metal's own oxide, were 92% (0.23 eV) off in r²SCAN, which misses that bar, though the sources themselves scatter by 0.1 to 0.3 eV. The shifts of metal–metal bonds in GaSe and InSe had the right sign and were 33% too small, but are too few for a test. No shift at a vacancy or a hydride was checked.", "series": "XPS shifts: oxygen vacancies in amorphous In–Ga–Zn oxide (In:Ga:Zn = 1:3:6)", "cell": {"name": "cell 5, site 107", "atoms_with_no_defect": "In7 Ga21 Zn42 O84", "side_Å": 12.36, "film's_density_g/cm³": 5.44}, "charge": "0", "metals_about_the_vacant_site_in_the_perfect_film": "Ga2Zn", "atoms_within_4_Å_of_the_defect_or_described_below,_by_their_numbers_in_this_cell,_xyz_in_Å": "the vacant site: 0.00 0.00 0.00; Ga 25: 0.32 -0.35 -0.83; O 145: 1.15 -1.00 0.80; Ga 13: -1.53 1.11 -0.69; Zn 31: 0.27 -0.13 2.37; O 84: 1.28 0.73 -2.34; O 88: 0.22 -1.71 -2.21; O 133: 2.41 1.66 0.28; Zn 42: 3.00 -0.15 0.70; O 151: -0.75 2.60 -1.63; O 91: -2.40 2.02 0.67; O 146: -1.34 0.91 2.88; O 144: -2.95 0.32 -1.61; O 125: -0.53 -3.06 1.67; O 139: 1.44 1.44 2.93; O 119: 3.26 -1.01 -1.13; Zn 30: 2.53 2.01 -1.60; Ga 8: 1.90 2.68 1.66; Zn 57: 2.18 -0.90 -2.83; Zn 39: -3.08 0.70 2.02; O 122: -3.43 -1.01 1.24; In 4: 1.53 -3.27 1.20; Zn 49: -0.13 1.87 -3.42; O 87: 0.34 3.68 1.27", "atoms": [{"line": "O 1s of atom 122", "is": "the most changed O within 4 Å", "neighbours_(and_how_many_O_each_metal_has)": "Ga at 1.80 Å (4 O), Zn at 1.91 Å (4 O), Zn at 1.92 Å (5 O)", "from_the_defect_Å": 3.78, "in_the_perfect_film": "Ga at 1.84 Å (4 O), Zn at 1.95 Å (4 O), Zn at 1.97 Å (5 O), Zn at 2.35 Å (5 O)", "moved_from_there_Å": 0.66, "initial-state_shift_in_r²SCAN_eV": -0.24, "of_which_the_change_from_the_perfect_film_eV": -0.7, "shift_with_the_hole_eV": {"r²SCAN": -0.06, "LAK": -0.07, "HSE06": -0.09}}, {"line": "Ga 2p of atom 25", "is": "a metal with a share of the trapped electrons", "neighbours": "O at 1.94, 1.94 and 2.08 Å; nearest metal Ga at 2.37 Å", "from_the_defect_Å": 0.96, "in_the_perfect_film": "O at 1.83, 1.85, 1.90 and 1.91 Å; nearest metal Zn at 2.93 Å", "moved_from_there_Å": 0.98, "s_electrons_gained_in_r²SCAN": 0.13, "initial-state_shift_in_r²SCAN_eV": 0.49, "of_which_the_change_from_the_perfect_film_eV": 0.41, "shift_with_the_hole_eV": {"r²SCAN": 0.11, "LAK": 0.11, "HSE06": 0.07}}, {"line": "Ga 2p of atom 13", "is": "a metal with a share of the trapped electrons", "neighbours": "O at 1.85, 1.86 and 1.93 Å; nearest metal Ga at 2.37 Å", "from_the_defect_Å": 2.02, "in_the_perfect_film": "O at 1.83, 1.85, 1.86 and 1.89 Å; nearest metal Ga at 3.05 Å", "moved_from_there_Å": 0.22, "s_electrons_gained_in_r²SCAN": 0.09, "initial-state_shift_in_r²SCAN_eV": -0.18, "of_which_the_change_from_the_perfect_film_eV": 0.04, "shift_with_the_hole_eV": {"r²SCAN": -0.56, "LAK": -0.6, "HSE06": -0.63}}], "other_atoms_within_4_Å": {"columns": "the atom (and its neighbours), its distance from the defect in Å, its initial-state shift in r²SCAN, and the change in that from the perfect film, in eV", "rows": ["O 145 (InGaZn2, was InZn3) 1.72 0.33 0.63", "Zn 31 (4 O, was 5 O) 2.39 0.16 0.49", "O 84 (GaZn3) 2.76 0.11 -0.28", "O 88 (Ga2Zn2, was Ga2Zn) 2.80 0.42 0.54", "O 133 (GaZn2) 2.94 -0.34 -0.20", "Zn 42 (4 O) 3.08 -0.14 -0.09", "O 151 (Ga2Zn) 3.16 0.00 -0.18", "O 91 (InGaZn2) 3.21 -0.17 -0.07", "O 146 (Zn4) 3.30 -0.40 0.04", "O 144 (Ga2Zn) 3.37 -0.39 -0.22", "O 125 (In2Ga) 3.53 -0.50 0.03", "O 139 (Ga2Zn) 3.57 -0.08 0.06", "O 119 (InZn3, was InGaZn2) 3.60 -0.09 -0.51", "Zn 30 (4 O) 3.60 -0.32 -0.33", "Ga 8 (4 O) 3.68 -0.05 -0.06", "Zn 57 (4 O) 3.68 0.46 -0.23", "Zn 39 (4 O) 3.75 -0.54 -0.31", "In 4 (6 O) 3.80 -0.05 0.23", "Zn 49 (5 O) 3.90 0.10 -0.07", "O 87 (Ga2Zn2) 3.91 1.16 0.04"]}, "initial-state_shifts_in_r²SCAN_of_the_cell's_83_O": {"mean_change_from_the_perfect_film_of_the_13_within_4_Å_eV": -0.06, "greatest_eV": {"here": 1.16, "at_the_same_sites_in_the_perfect_film": 1.12}, "number_over_+0.8_eV": {"here": 2, "at_the_same_sites_in_the_perfect_film": 2}}, "mean_seconds_for_one_hole_on_16_vCPUs,_with_the_last_two_starting_from_r²SCAN's_orbitals": {"the start in PBEsol": 179, "r²SCAN": 239, "LAK": 271, "HSE06": 2073}, "run_times": ["r²SCAN ground state, with core levels and field gradients, in VASP, 2 runs (153 to 154 atoms): 506 to 549 s each on 16 vCPUs (AMD EPYC).", "single points with a core hole in r²SCAN, then LAK, then HSE06, in VASP, 3 runs (153 atoms): 2,182 to 3,184 s each on 16 vCPUs (AMD EPYC).", "LAK ground state, with core levels and field gradients, in VASP (153 atoms): 747 s on 16 vCPUs (AMD EPYC).", "HSE06 ground state, with core levels and field gradients, in VASP (153 atoms): 2,864 s on 16 vCPUs (AMD EPYC)."]}